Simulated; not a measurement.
{"formula": "La3Ga5SnO14", "space_group": "P321", "property": "surface energy and band edges", "of": {"face": "(1 0 -1 1)", "terminations": ["2 O, with La at 0.47 Å, O at 0.66 Å, Ga at 1.19 Å, Ga at 1.44 Å, 3 O at 1.61 Å and LaSn at 2.26 Å beneath it as cut", "O, with 2 O at 1.52 Å, Ga at 1.69 Å and La at 1.99 Å beneath it as cut"]}, "method": {"name": "r²SCAN on a slab", "program": "dft"}, "notes": ["The cut isn't flat, but goes round some atoms.", "The cut breaks 17.8 La–O (2.44 to 2.92 Å), 4.1 Sn–O (2.06 Å) and 1.4 Ga–O (1.87 Å) bonds per nm², for the two new faces together.", "The slab's two sides differ, so its energy and stress are their means, and any pair of numbers is in the order of the terminations.", "The slab is bare and stoichiometric. A learned potential (PET-OMat) chose its cut and starting positions, from which r²SCAN relaxed it, with its middle held.", "The values leave out spin–orbit coupling.", "The remaining notes are on the crystal's structure and ground state.", "The gap in r²SCAN is typically 20 to 30% too narrow, by our tests."], "caution": "Some of these results are doubtful; see the notes after them.", "structure": {"cell": {"a": 8.281, "c": 5.167}, "sites": [["La", "3e", 0.4279, 0, 0], ["Ga", "2d", "1/3", "2/3", 0.4697], ["Ga", "3f", 0.7558, 0, 0.5], ["Sn", "1a", 0, 0, 0], ["O", "2d", "1/3", "2/3", 0.8191], ["O", "6g", 0.0828, 0.2266, 0.7585], ["O", "6g", 0.147, 0.6886, 0.3049]], "relaxed_in": "r²SCAN", "starting_structure": "a measured one from the Crystallography Open Database", "slab": {"atoms": 115, "thickness_A": 21.0, "surface_cell": {"a": 8.28, "b": 9.76, "gamma": 64.9}}}, "values": {"mean_surface_energy_J_per_m2": null, "ionisation_energy_eV": null, "electron_affinity_eV": null}, "ground_state": {"method": "r²SCAN", "program": "dft", "energy_above_hull_meV_per_atom": 0, "magnetic_order": "none"}, "notes_on_the_results": {"notes": ["More than 3.5 Å below the face, neighbouring atoms move 0.5 Å against each other as the slab relaxes, so it may no longer be a piece of this crystal. So its figures are unreliable, and none is given as a value."], "on_the_method": {"known_error": "None applies, since it gives no value."}}, "run_times": {"this_property": ["The learned potential PET-OMat, first guess at the structure, which DFT may not use (23 atoms): 9 s on 4 vCPUs (AMD EPYC).", "The learned potential PET-OMat, screening and relaxations of candidate slabs, 4 runs: from 78 s (at most 128 atoms, 1 face) to 6.5 min (at most 128 atoms, 12 faces) on 16 vCPUs, summing to 13 min.", "r²SCAN single point, 18 runs: from 13 s (46 atoms, 6 k-points, cell with vacuum) to 10 min (138 atoms, 36 k-points, cell with vacuum) on 16 vCPUs (AMD EPYC), summing to 57 min.", "r²SCAN single point, 2 runs (23 atoms): 24 s (54 k-points) and 66 s (108 k-points) on 4 vCPUs (AMD EPYC).", "r²SCAN single point, 2 runs (23 atoms): 31 s (72 k-points) and 39 s (48 k-points) on 4 vCPUs.", "r²SCAN single point (92 atoms, 9 k-points, cell with vacuum): 72 s on 16 vCPUs (Intel Xeon).", "r²SCAN relaxation in a fixed cell (92 atoms, 4 k-points, cell with vacuum, 8 steps): 2.1 min on 16 vCPUs (AMD EPYC).", "r²SCAN relaxation in a fixed cell, 5 runs (cell with vacuum): from 46 s (69 atoms, 4 k-points, 7 steps) to 2.8 min (138 atoms, 4 k-points, 10 steps) on 16 vCPUs (AMD EPYC), summing to 7.4 min.", "r²SCAN single point with band energies, 3 runs (cell with vacuum): from 95 s (69 atoms, 12 k-points, bands at 29 k-points) to 4.6 min (138 atoms, 9 k-points, bands at 14 k-points) on 16 vCPUs (AMD EPYC), summing to 10 min.", "r²SCAN single point with band energies (23 atoms, 36 k-points, bands at 1 k-point): 13 s on 4 vCPUs (AMD EPYC).", "HSE06 single point with band energies (23 atoms, 36 k-points, bands at 1 k-point): 47 s on 16 vCPUs (AMD EPYC).", "HSE06 single point, 2 runs (cell with vacuum): 70 s (46 atoms, 6 k-points) and 3.9 min (92 atoms, 4 k-points) on 16 vCPUs (AMD EPYC).", "Together these used 26 vCPU-hours.", "These runs were for 5 cuts of its faces together."]}}